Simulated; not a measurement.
{"property": "capture of carriers at a defect's level", "host": "monoclinic ZrO₂", "formula": "ZrO2", "space_group": "P2_1/c", "defect": "Ge on a site of Zr", "symbol": "Ge_Zr", "level": "(-1/-2)", "series": ["Capture at the levels of Ge_Zr in monoclinic ZrO₂", "Capture at the (-1/-2) level of Ge_Zr in monoclinic ZrO₂, alone and with a neighbouring defect", "Capture at the (-1/-2) level of defects on a site of Zr in monoclinic ZrO₂", "Capture at the (-1/-2) level of Ge on a cation's site, in several hosts"], "method": "Every value is calculated by DFT, and not measured, in our plane-wave PAW DFT code. Each is under its method's name: the screened hybrid HSE06; DD-r²SCAN, which is r²SCAN with a share of 1/ε∞ = 0.206 of unscreened exact exchange; the middle-range hybrid HISS; or plain r²SCAN, whose gap is too narrow. The cell has 144 sites, on r²SCAN's lattice, with one mean-value k-point and smooth cutoffs centred on 510 eV (HSE06 and HISS) and 540 eV (DD-r²SCAN and r²SCAN). Each charge's start came from a search of many sites, shapes and spins in r²SCAN and HSE06, on an earlier build. HSE06 relaxed those starts. To find two states that a downhill path joins, one charge's structure is then given the other charge and relaxed. Each method relaxed both states at those spins, and followed each along the line through the minima, with closed shells kept unpolarised. Lower electronic states were searched for at both minima's structures, and not at the other points. The points take a looser SCF tolerance than the default, which moved a test's energy by under 0.2 meV. Where the carrier leaves its orbital on the defect, the difference of the two curves is extended as a straight line. Levels have Kumagai and Oba's correction (Phys. Rev. B 89, 195205), and count from that method's own band edges. The ions beyond the cell are added, as a second vibration that a point charge displaces, to the relaxation energies, Huang–Rhys factors, light, barriers and cross-sections. Cross-sections follow Alkauskas, Yan and Van de Walle (Phys. Rev. B 90, 075202), on each method's anharmonic curves. All take HSE06's electron–phonon coupling with the bands within 26 meV of the edge, uncorrected for the cell's charge, and a point charge's Sommerfeld factor at HSE06's harmonic mean mass. That analysis is by our own code. There is no spin–orbit coupling, dispersion term, vibrational entropy or narrowing of the gap by vibrations.", "lab_check": {"result": "This kind missed most of the marks that were set before it was compared with measurements. Only its levels passed. The figures are HSE06's, mostly for Si, Ge and GaN, and no gate oxide or silicon nitride was checked.", "levels": "Passed in HSE06 and DD-r²SCAN, and missed in the other two. 55 of 57 were found, and missed by 0.13 eV on average (10% of the gap), and by up to 0.67. DD-r²SCAN's missed by 0.13, HISS's by 0.18 and r²SCAN's by 0.28. Differences within a host missed by 0.14 eV, which is 90% of their mean size, though those over 0.2 eV had the right sign in 93% of pairs. The only three in oxides (Ga₂O₃ and ZnO) were all about 0.4 eV too shallow (34 to 71% of their depth). HSE06's gaps of GaN and AlN are 8% too narrow, and the other hybrids' 5 to 16% too wide. Oxides' gaps may be further off.", "relaxation_energies": "Missed. 20 were too large by 0.17 eV on average (53% of the measured mean), as an offset and not a factor, and the other hybrids' were larger still. In GaN about 0.07 eV of that comes from how the measured ones are defined. Changes within a host were good to 28%, and those over 0.1 eV had the right sign in 96% of pairs. Ten phonon energies were 37% too low, largely as they leave out the ions beyond the cell.", "light": "Missed. All 16 energies were too low, by 0.45 eV on average (17%; DD-r²SCAN's missed by 12% and HISS's by 11%) and by up to 1.3 in ZnO, though changes over 0.2 eV within a host all had the right sign. Ten widths in GaN were within 11% on average, but their order was unreliable.", "cross_sections": "Missed badly. 30 of 44 got a value. The 16 that release under three times their relaxation energy were off by a median factor of 10, and by up to 10⁵. The other 14 were off by a median factor of about 6,000, and by up to 10¹⁰ or more, nearly all too low, as were all 7 at attractive centres.", "barriers": "Missed. The cross-sections' own had a value for only 11, which missed by 0.02 eV on average, or as much as their size. Of the 16 classical barriers on the curves, 8 were under 0.1 eV, and the rest were 0.12 to 2.3 eV. So a high barrier or a small cross-section here doesn't show that the real capture is slow."}, "known_error": "A random sample, of 69 levels of 25 defects, was repeated in HSE06 in a cell about twice as large, at one k-point. In gaps over 2 eV the levels moved by 0.3% of the gap on average, the relaxation energies by 1.5% of their mean and the barriers by 5% of theirs. In narrower gaps those were 1.3%, 7% and 27%, the last mostly in a few cases. Cross-sections typically moved under twofold, but at worst by over 10⁵ (in Ge). By the later, fuller set of those repeats, about one in nine distances between the minima, and one in seven Huang–Rhys factors, moved by 10% or more. Searching 26 crossings in all coordinates changed their barriers by about 20% of their mean, and lowered 5 by over 0.1 eV. In a small cell, VASP's HSE06 repeated 172 sums of the two relaxation energies to 0.3% of their mean in the wider gaps, and to 0.5% in the narrower. In one more it ended in another electronic state, and was 55% higher. A barrier that rests on an extended curve is rough. Searching 61 defects again, with three times the random moves, found a lower state at 7 of their 183 stable charges (4%).", "definitions": "Q is the mass-weighted distance along the straight line from the higher charge's minimum (x = 0) to the lower's (x = 1). A charge's relaxation energy is its energy at the other's structure above its own minimum. Its phonon energy is from the cell's curvature along Q about that minimum, and its Huang–Rhys factor counts the phonons in its relaxation. A barrier on the curves is the least classical energy at which the two states meet, with the carrier at its band's edge. Tunnelling or a crossing off the line can make a real activation energy far lower, and a repulsive centre's field adds to it. Marcus's is (released − λ)²/4λ, for the mean relaxation energy λ, where the two are within twofold. A capture is inverted if it releases more than the final charge's relaxation energy. Light's energies are vertical ones, between the level and that band's edge. They're given where they lie in the gap and both charges keep the carrier on the defect, and don't show that it glows. A width is at half height, for a Gaussian. It takes one vibration along the line for all those in the cell, and so is narrower than they would give wherever soft and stiff ones both take part. A cross-section is for direct capture by many phonons alone, into one final structure, and is the coefficient over √(3kT/m), with the density-of-states mass. It leaves out capture through excited or hydrogen-like states, other vibrations, Auger capture and light, so a real one can be far larger. The carrier is taken to be in its band, though many oxides trap holes by themselves. A host's atom between the sites, with an empty site beside it, has sometimes just swung aside by about 1 Å, with its bonds whole. A small v is a vacancy.", "notes_with_values_in_HSE06_unless_they_name_another_method": ["In this host HSE06 traps a hole with no defect, about 0.18 eV from its band's edge. So a defect binds one only by as much as its level is deeper than that.", "Some of these results are doubtful; see the notes after them."], "band_gap_eV": {"HSE06": 5.29, "DD-r²SCAN": 6.01, "HISS": 6.14, "r²SCAN": 4.15}, "level_above_valence_band_eV": {"HSE06": 3.5, "DD-r²SCAN": 4.0, "HISS": 4.17, "r²SCAN": 2.83}, "distance_between_the_minima_u½Å": {"HSE06": 1.86, "DD-r²SCAN": 1.86, "HISS": 1.89, "r²SCAN": 1.8}, "longest_move_of_an_atom_Å": {"HSE06": 0.15, "DD-r²SCAN": 0.14, "HISS": 0.14, "r²SCAN": 0.15}, "part_of_each_relaxation_energy_from_ions_beyond_the_cell_eV": 0.27, "states": [{"charge": -1, "net_spin_μB": 1, "structure_in_HSE06": "One Ge lies 0.40 Å from a 7-fold site of Zr, with 3 O at 1.84 to 1.86 Å.", "relaxation_energy_eV": {"HSE06": 1.16, "DD-r²SCAN": 1.2, "HISS": 1.29, "r²SCAN": 1.05}, "phonon_energy_meV": {"HSE06": 49, "DD-r²SCAN": 50, "HISS": 52, "r²SCAN": 47}, "Huang_Rhys_factor": {"HSE06": 21.0, "DD-r²SCAN": 22.0, "HISS": 23.0, "r²SCAN": 20.0}}, {"charge": -2, "net_spin_μB": 0, "structure_in_HSE06": "One Ge lies 0.31 Å from a 7-fold site of Zr, with 3 O at 1.95 to 2.02 Å.", "relaxation_energy_eV": {"HSE06": 1.12, "DD-r²SCAN": 1.15, "HISS": 1.24, "r²SCAN": 0.98}, "phonon_energy_meV": {"HSE06": 45, "DD-r²SCAN": 46, "HISS": 47, "r²SCAN": 43}, "Huang_Rhys_factor": {"HSE06": 22.0, "DD-r²SCAN": 22.0, "HISS": 24.0, "r²SCAN": 20.0}}], "electron_capture": {"reaction": "Ge_Zr(-1) + e⁻ → Ge_Zr(-2)", "centre": "repulsive", "energy_released_eV": {"HSE06": 1.79, "DD-r²SCAN": 2.01, "HISS": 1.97, "r²SCAN": 1.32}, "barrier_on_the_curves_eV": {"r²SCAN": 0.04}, "Marcus's_barrier_eV": {"HSE06": 0.09, "DD-r²SCAN": 0.15, "HISS": 0.1, "r²SCAN": 0.02}, "emitted_light_eV": {"HSE06": 0.68, "DD-r²SCAN": 0.86, "HISS": 0.72, "r²SCAN": 0.34}, "its_width_at_0_K_eV": {"DD-r²SCAN": 0.58}, "absorbed_light_that_frees_the_carrier_eV": {"HSE06": 2.95, "DD-r²SCAN": 3.21, "HISS": 3.26, "r²SCAN": 2.37}, "direct_multiphonon_cross_section_at_300_K_cm²": {"HSE06": 2.3e-17, "DD-r²SCAN": 5.6e-18, "HISS": 2.3e-17, "r²SCAN": 1.6e-16}, "its_range_among_the_hybrids_in_decades": 0.6, "in_HSE06": {"coupling_eV_per_u½Å": 0.046, "coupling_taken_at": "Ge_Zr(-2)", "Sommerfeld_factor_at_300_K": 0.012, "coefficient_at_300_K_cm³_per_s": 1.6e-10, "cross_section_cm²": {"150 K": 4.4e-18, "450 K": 6.3e-17}, "its_activation_energy_near_300_K_eV": 0.06}}, "hole_capture": {"reaction": "Ge_Zr(-2) + h⁺ → Ge_Zr(-1)", "centre": "attractive", "energy_released_eV": {"HSE06": 3.5, "DD-r²SCAN": 4.0, "HISS": 4.17, "r²SCAN": 2.83}, "Marcus's_barrier_eV": {"HSE06": 1.22, "DD-r²SCAN": 1.7, "HISS": 1.66, "r²SCAN": 0.81}, "emitted_light_eV": {"HSE06": 2.34, "DD-r²SCAN": 2.8, "HISS": 2.88, "r²SCAN": 1.78}, "its_width_at_0_K_eV": {"HSE06": 0.58, "DD-r²SCAN": 0.6, "HISS": 0.62, "r²SCAN": 0.56}, "absorbed_light_that_frees_the_carrier_eV": {"HSE06": 4.61, "DD-r²SCAN": 5.15, "HISS": 5.41, "r²SCAN": 3.81}, "doubts_on_the_cross_section": "In HSE06 the capture releases over three times its relaxation energy, where one vibration gives far too little, and other routes usually take over. An attractive centre often captures much faster through its hydrogen-like states.", "direct_multiphonon_cross_section_at_300_K_cm²": {"HSE06": 1.6e-24, "DD-r²SCAN": "under 1e-24", "HISS": "under 1e-24", "r²SCAN": 6.6e-21}, "in_HSE06": {"coupling_eV_per_u½Å": 0.015, "coupling_taken_at": "Ge_Zr(-1)", "Sommerfeld_factor_at_300_K": 26.0, "coefficient_at_300_K_cm³_per_s": 1e-17, "cross_section_cm²": {"150 K": "under 1e-24", "450 K": 2.6e-23}}}, "agreement_between_methods": {"the_level_lies": {"in the gap's upper half": "HSE06, DD-r²SCAN, HISS and r²SCAN"}, "the_lower_barrier_on_the_curves_is": {"the electron's": "HSE06, DD-r²SCAN, HISS and r²SCAN"}, "the_electron's_capture_is": {"inverted": "HSE06, DD-r²SCAN, HISS and r²SCAN"}, "the_hole's_capture_is": {"inverted": "HSE06, DD-r²SCAN, HISS and r²SCAN"}, "range_of_λ_among_the_hybrids_as_percent_of_its_mean": 11}, "atoms_in_HSE06": {"orbital_that_takes_the_carrier": "By Löwdin's projections at x = 0.5 and one k-point, which can make like atoms differ, it has 51% on Ge1 (mostly s), 6% on O1 (mostly p) and 6% on O2 (mostly p), and 2% on the half of the atoms that is furthest from the defect.", "bonds_and_near_distances_that_change_most_Å_from_-1_to_-2": ["O3–Ge1 1.865 → 2.022", "O2–Ge1 1.841 → 1.963", "O1–Ge1 1.836 → 1.949", "O2–Zr2 2.101 → 2.019", "O1–Zr1 2.168 → 2.098", "O8–Zr1 2.131 → 2.191"], "columns": "atom | place at x = 0, in Å from the defect's middle | move to x = 1, in Å | moments at x = 0 and 1, in μB | Bader charges likewise", "nearest_atoms": ["Ge1 | 0.00 0.00 0.00 | -0.06 0.04 -0.07 | 0.46 0.00 | 1.95 1.45", "O1 | 1.43 1.14 0.15 | 0.11 -0.02 0.01 | 0.07 0.00 | -1.33 -1.34", "O2 | 0.82 -1.39 -0.88 | 0.05 -0.08 -0.03 | 0.08 0.00 | -1.34 -1.34", "O3 | 0.44 -0.61 1.71 | 0.02 -0.04 0.05 | 0.06 0.00 | -1.34 -1.34", "O4 | -2.00 -1.11 0.93 | -0.11 -0.06 0.08 | 0.05 0.00 | -1.36 -1.36", "O5 | -1.54 1.73 1.12 | -0.09 0.07 0.03 | 0.04 0.00 | -1.35 -1.34", "O6 | -1.08 1.65 -1.67 | -0.07 0.09 -0.08 | 0.06 0.00 | -1.34 -1.34", "O7 | -1.60 -1.09 -1.94 | -0.02 -0.02 -0.03 | 0.02 0.00 | -1.35 -1.36", "Zr1 | 2.18 0.54 2.09 | -0.03 -0.02 -0.02 | 0.01 0.00 | 2.72 2.71", "Zr2 | 2.56 -2.54 -0.58 | 0.00 -0.01 -0.01 | 0.01 0.00 | 2.72 2.71", "O8 | 3.69 1.65 1.08 | 0.07 -0.01 0.02 | 0.01 0.00 | -1.39 -1.39"]}, "curves_in_HSE06": {"columns": "x | Q in u½Å | the cell's energy in eV above its own minimum, of Ge_Zr(-1) | of Ge_Zr(-2). Brackets mark a point that the curve leaves out, as one charge's electrons are changing their state there or before it, and a dash one that wasn't obtained.", "points": ["-1.55 | -2.89 | 2.573 | (4.629)", "-1.15 | -2.13 | 1.402 | (3.489)", "-0.76 | -1.42 | 0.610 | 2.487", "-0.38 | -0.72 | 0.150 | 1.591", "0.00 | 0.00 | 0.000 | 0.846", "0.25 | 0.47 | 0.060 | 0.477", "0.50 | 0.93 | 0.234 | 0.212", "0.75 | 1.40 | 0.514 | 0.052", "1.00 | 1.86 | 0.890 | 0.000", "1.41 | 2.62 | 1.683 | 0.136", "1.86 | 3.46 | 2.790 | 0.591", "2.33 | 4.35 | 4.151 | 1.388", "2.85 | 5.30 | (5.688) | 2.585"]}, "host_crystal": {"primitive_cell_Å": ["5.1534 0.0000 -0.0098", "0.0000 5.2249 0.0000", "-0.8617 0.0000 5.2606"], "supercell_matrix": [[-1, -2, -1], [1, -2, 1], [-2, 1, 1]], "nearest_image_Å": 12.5, "means_over_directions_in_r²SCAN": {"optical_permittivity": 4.86, "static_permittivity": 20.1, "mean_longitudinal_optical_phonon_meV": 87}, "masses_of_one_band_and_valley_in_HSE06": {"electron": {"density_of_states": 3.1, "harmonic_mean": 1.4}, "hole": {"density_of_states": 3.3, "harmonic_mean": 2.6}}}, "notes_on_the_results": {"notes_with_values_in_HSE06_unless_they_name_another_method": ["Ge_Zr(-1) is never the lowest charge (a negative U), by at least 0.25 eV: 0 and -2 are equal at 3.75 eV from the valence band's edge."]}, "run_times": ["HSE06 relaxation and search for lower electronic states in our DFT code, 3 runs (144 atoms): 21 to 29 s each on one H200.", "HSE06 in our DFT code: both charges' relaxations, the points of both curves, and the searches for lower electronic states (144 atoms): 177 s on one H200.", "HSE06 relaxation of the perfect supercell, and band edges in the primitive cell, in our DFT code (144 atoms): 16 s on one H200.", "HSE06 electron–phonon couplings with the band edges in our DFT code (144 atoms): 109 s on one H200.", "DD-r²SCAN in our DFT code: both charges' relaxations, the points of both curves, and the searches for lower electronic states (144 atoms): 208 s on one H200.", "DD-r²SCAN relaxation of the perfect supercell, and band edges in the primitive cell, in our DFT code (144 atoms): 24 s on one H200.", "HISS in our DFT code: both charges' relaxations, the points of both curves, and the searches for lower electronic states (144 atoms): 197 s on one H200.", "HISS relaxation of the perfect supercell, and band edges in the primitive cell, in our DFT code (144 atoms): 33 s on one H200.", "r²SCAN in our DFT code: both charges' relaxations, the points of both curves, and the searches for lower electronic states (144 atoms): 1,447 s on 32 vCPUs (Intel Xeon).", "r²SCAN relaxation of the perfect supercell, and band edges in the primitive cell, in our DFT code (144 atoms): 12 s on 32 vCPUs (AMD EPYC)."]}